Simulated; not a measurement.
{"material": "amorphous Sc₀.₇Ga₀.₃O₁.₅ on InGaAs₂", "family": "amorphous insulators on silicon, germanium and other cubic channels", "design": {"channel": "InGaAs2", "host": "Sc", "guest": "Ga", "share": 0.3, "nitrogen": 0}, "what": "one cell of amorphous Sc₀.₇Ga₀.₃O₁.₅", "formula": "Ga13Sc31O66", "method": "Quenched from the melt with the learned potential PET-MAD, which also gave the vibrations, and relaxed with its cell in r²SCAN (our DFT code). The gap with vibrations is from one snapshot, so its difference from the gap at rest is noisy. A gap is at Γ. It passes over one filled level for every 20 anions, and up to as many empty ones that are spread over fewer than ten atoms. Our DFT code is version 0.2.0, and VASP is version 6.6.1, in our patched build r10. PET-MAD gives forces in two ways, as the gradient of its energy and by a quicker direct prediction, which needn't agree with it. This cell was quenched with the gradient, and the glasses in the method's own check against measurements with the direct forces. The optical permittivity is from r²SCAN in VASP.", "check_against_measurements": {"summary": "This method failed its check, against internal photoemission from one group on 12 channels and photoemission from seven groups on silicon. Between channels, a change in the insulator's conduction edge over the channel's valence edge was 0.68 eV off (root mean square), where 0.5 was allowed and predicting no change gives 0.70. A change of insulator was 0.69 eV off for electrons, against 0.64, and 0.87 for holes, against 0.92. Without silica, both were about twice as far off as predicting no change. Against internal photoemission, the conduction edges of insulators other than silica lay 0.5 eV too low on silicon, on average, and 0.5 eV too high on germanium. Barriers for holes were 0.7 eV too high on average, and Al₂O₃'s and HfO₂'s on silicon 0.9 to 2.3 eV too high. Nine of the alloy channels weren't compared, SiGe among them. The channel's gap, which the barrier for electrons subtracts, is unchecked, as are the density, the permittivity and the bonds.", "properties": {}}, "caveats": ["By our own rule, a cell is partly crystallised if its cations' strongest Bragg peak is over half a perfect crystal's. Glassy ones have 0.15 to 0.4 of it, and some lie between.", "The hybrid's gaps of these glasses can miss those of real films by about 2 eV either way. Silica's is 9.9 eV against a measured 8.9 (Afanas'ev and Stesmans, 2000)."], "quench_ps": 14.4, "partly_crystallised": false, "density_g_cm3": 4.074, "optical_permittivity_zz": 3.972, "gap_ev": {"r2scan": 4.215, "hse06": 5.286, "dielectric_dependent_pbe0": 6.046, "dielectric_dependent_pbe0_with_vibrations": 5.83}, "cations": {"Ga": {"anions_around": 4.462, "median_bond_angstrom": 1.888}, "Sc": {"anions_around": 5.774, "median_bond_angstrom": 2.106}}, "largest_force_left_ev_angstrom": 0.04, "structure_from_learned_potential": {"lattice_angstrom": [[11.118, 0.0, 0.0], [0.0, 11.118, 0.0], [0.0, 0.0, 11.118]], "sites_fractional": [["Ga", 0.9395, 0.6118, 0.9608], ["O", 0.0581, 0.1999, 0.4069], ["O", 0.3587, 0.6741, 0.0928], ["Ga", 0.6871, 0.766, 0.5865], ["O", 0.895, 0.2312, 0.8804], ["O", 0.5397, 0.1551, 0.5223], ["O", 0.5306, 0.5499, 0.7113], ["Sc", 0.5792, 0.0247, 0.6506], ["O", 0.4038, 0.9717, 0.6243], ["O", 0.1162, 0.2977, 0.0722], ["O", 0.2288, 0.1498, 0.6163], ["O", 0.9241, 0.9989, 0.449], ["O", 0.7813, 0.5783, 0.2791], ["O", 0.4153, 0.2622, 0.0693], ["Sc", 0.0591, 0.8531, 0.4698], ["Ga", 0.8895, 0.9854, 0.0951], ["Sc", 0.1117, 0.4885, 0.1342], ["O", 0.5446, 0.5465, 0.1639], ["Ga", 0.2099, 0.6263, 0.8734], ["Sc", 0.5896, 0.3514, 0.0824], ["O", 0.0436, 0.6532, 0.0985], ["Ga", 0.0433, 0.8028, 0.1525], ["Sc", 0.7196, 0.199, 0.8226], ["O", 0.777, 0.3138, 0.1614], ["Sc", 0.753, 0.5258, 0.4637], ["O", 0.1911, 0.4993, 0.9756], ["O", 0.2584, 0.469, 0.2429], ["O", 0.9968, 0.2234, 0.6251], ["O", 0.3691, 0.5331, 0.4383], ["Sc", 0.4119, 0.163, 0.2223], ["Sc", 0.2645, 0.3265, 0.9613], ["O", 0.2415, 0.5438, 0.7262], ["O", 0.9275, 0.4664, 0.0636], ["O", 0.6015, 0.6877, 0.4606], ["Sc", 0.1592, 0.0471, 0.0293], ["Ga", 0.5002, 0.578, 0.5409], ["O", 0.9228, 0.5122, 0.5381], ["Sc", 0.483, 0.5905, 0.9853], ["O", 0.0609, 0.6941, 0.8544], ["O", 0.81, 0.3544, 0.3993], ["O", 0.2437, 0.8967, 0.0888], ["Sc", 0.6895, 0.6691, 0.142], ["Ga", 0.0285, 0.205, 0.7866], ["O", 0.5775, 0.7585, 0.0001], ["O", 0.6613, 0.9228, 0.5013], ["Ga", 0.8619, 0.4434, 0.2327], ["Sc", 0.5537, 0.3044, 0.6162], ["Sc", 0.9276, 0.6442, 0.6633], ["Sc", 0.8585, 0.9514, 0.6238], ["O", 0.3653, 0.697, 0.8716], ["Sc", 0.2777, 0.0369, 0.7663], ["O", 0.2915, 0.1365, 0.9235], ["O", 0.1694, 0.4127, 0.5159], ["Sc", 0.4765, 0.1231, 0.9438], ["Sc", 0.2336, 0.609, 0.5595], ["Ga", 0.392, 0.4789, 0.7586], ["O", 0.8537, 0.7889, 0.5198], ["Sc", 0.0518, 0.8773, 0.8152], ["O", 0.3759, 0.7717, 0.3183], ["O", 0.1936, 0.983, 0.4455], ["O", 0.7438, 0.6175, 0.6402], ["O", 0.2279, 0.8685, 0.7738], ["O", 0.487, 0.0119, 0.0998], ["O", 0.0898, 0.7081, 0.5698], ["O", 0.8709, 0.8303, 0.7693], ["O", 0.7003, 0.3419, 0.72], ["O", 0.7308, 0.0532, 0.2569], ["O", 0.5372, 0.1611, 0.7686], ["O", 0.0913, 0.0611, 0.847], ["O", 0.6444, 0.4932, 0.9603], ["O", 0.807, 0.7078, 0.0036], ["O", 0.2302, 0.0978, 0.1954], ["Sc", 0.2639, 0.9172, 0.2786], ["O", 0.9778, 0.1226, 0.1273], ["Sc", 0.5185, 0.8468, 0.3854], ["Sc", 0.799, 0.9102, 0.3615], ["Sc", 0.7109, 0.226, 0.3135], ["O", 0.4092, 0.4331, 0.9126], ["O", 0.8819, 0.5466, 0.8159], ["Sc", 0.3591, 0.0918, 0.4899], ["Sc", 0.1024, 0.2139, 0.2422], ["O", 0.4311, 0.9515, 0.8673], ["O", 0.324, 0.2399, 0.3716], ["O", 0.3802, 0.351, 0.651], ["O", 0.7449, 0.9663, 0.0132], ["O", 0.4244, 0.0053, 0.3418], ["O", 0.6375, 0.2113, 0.9817], ["O", 0.8941, 0.8657, 0.2121], ["Ga", 0.2866, 0.3962, 0.3901], ["Sc", 0.3987, 0.8401, 0.0137], ["O", 0.1579, 0.312, 0.8011], ["O", 0.596, 0.441, 0.5008], ["Sc", 0.9249, 0.2861, 0.0426], ["O", 0.0375, 0.9593, 0.6384], ["Sc", 0.9821, 0.3543, 0.4756], ["O", 0.0201, 0.909, 0.0148], ["Sc", 0.408, 0.8116, 0.7315], ["Ga", 0.0777, 0.0945, 0.5329], ["Sc", 0.7068, 0.5043, 0.7896], ["Ga", 0.6372, 0.9677, 0.1456], ["O", 0.6091, 0.8307, 0.7248], ["O", 0.017, 0.395, 0.2793], ["O", 0.5585, 0.2669, 0.2509], ["O", 0.3843, 0.7056, 0.588], ["Ga", 0.2163, 0.3156, 0.647], ["O", 0.7507, 0.0581, 0.7145], ["O", 0.1162, 0.8104, 0.3005], ["Sc", 0.7228, 0.8244, 0.8908], ["Sc", 0.3894, 0.6034, 0.2473], ["O", 0.64, 0.8277, 0.2444]]}, "structure_after_r2scan": {"lattice_angstrom": [[11.181, -0.018, 0.147], [-0.018, 11.122, 0.235], [0.147, 0.235, 11.007]], "sites_fractional": [["Ga", 0.9379, 0.612, 0.9614], ["O", 0.0801, 0.2097, 0.4156], ["O", 0.3541, 0.6711, 0.0863], ["Ga", 0.6863, 0.7628, 0.5857], ["O", 0.894, 0.2263, 0.8837], ["O", 0.605, 0.17, 0.5138], ["O", 0.5327, 0.545, 0.7005], ["Sc", 0.5851, 0.0312, 0.6445], ["O", 0.4089, 0.9854, 0.6206], ["O", 0.1138, 0.2941, 0.0739], ["O", 0.2193, 0.1485, 0.6208], ["O", 0.9215, 0.0093, 0.4498], ["O", 0.7835, 0.5772, 0.2749], ["O", 0.416, 0.2617, 0.0659], ["Sc", 0.0483, 0.8531, 0.4674], ["Ga", 0.8891, 0.981, 0.0919], ["Sc", 0.1096, 0.4848, 0.1358], ["O", 0.545, 0.5532, 0.1639], ["Ga", 0.2158, 0.6283, 0.8725], ["Sc", 0.5971, 0.3448, 0.0833], ["O", 0.0389, 0.6487, 0.105], ["Ga", 0.0314, 0.7948, 0.1595], ["Sc", 0.7239, 0.1938, 0.8212], ["O", 0.7726, 0.3123, 0.1625], ["Sc", 0.7578, 0.5261, 0.4606], ["O", 0.1897, 0.4976, 0.9741], ["O", 0.2559, 0.467, 0.2454], ["O", 0.9799, 0.2146, 0.6286], ["O", 0.3707, 0.5329, 0.4379], ["Sc", 0.4095, 0.1643, 0.2234], ["Sc", 0.2634, 0.3272, 0.9614], ["O", 0.2502, 0.5544, 0.721], ["O", 0.9285, 0.4639, 0.0601], ["O", 0.6108, 0.6876, 0.4551], ["Sc", 0.1592, 0.049, 0.0311], ["Ga", 0.5041, 0.5767, 0.5313], ["O", 0.9267, 0.5131, 0.533], ["Sc", 0.4863, 0.5903, 0.9831], ["O", 0.0656, 0.6928, 0.8579], ["O", 0.8101, 0.3531, 0.4025], ["O", 0.251, 0.9042, 0.0853], ["Sc", 0.6863, 0.6796, 0.1492], ["Ga", 0.0278, 0.2031, 0.7874], ["O", 0.5781, 0.7592, 0.9995], ["O", 0.6583, 0.9204, 0.5033], ["Ga", 0.8554, 0.4373, 0.2314], ["Sc", 0.5632, 0.3076, 0.6169], ["Sc", 0.93, 0.6425, 0.6589], ["Sc", 0.8569, 0.9489, 0.6307], ["O", 0.371, 0.6992, 0.8662], ["Sc", 0.281, 0.039, 0.7696], ["O", 0.2919, 0.1394, 0.923], ["O", 0.1704, 0.4164, 0.5188], ["Sc", 0.4758, 0.1258, 0.9421], ["Sc", 0.2405, 0.6193, 0.553], ["Ga", 0.3932, 0.4775, 0.7536], ["O", 0.8579, 0.7943, 0.5212], ["Sc", 0.0546, 0.8751, 0.8172], ["O", 0.3755, 0.7707, 0.3089], ["O", 0.1864, 0.9789, 0.4454], ["O", 0.7482, 0.6155, 0.6357], ["O", 0.2312, 0.8708, 0.7716], ["O", 0.4864, 0.0143, 0.1005], ["O", 0.0918, 0.7087, 0.5681], ["O", 0.8738, 0.8238, 0.7723], ["O", 0.7082, 0.3425, 0.7168], ["O", 0.7223, 0.0613, 0.2646], ["O", 0.5416, 0.1663, 0.7606], ["O", 0.0933, 0.0592, 0.8484], ["O", 0.6396, 0.4876, 0.9554], ["O", 0.8066, 0.7091, 0.0049], ["O", 0.2256, 0.0987, 0.2007], ["Sc", 0.2636, 0.9147, 0.2722], ["O", 0.9733, 0.1167, 0.1287], ["Sc", 0.5078, 0.8411, 0.3937], ["Sc", 0.7926, 0.9209, 0.3646], ["Sc", 0.6905, 0.2236, 0.3459], ["O", 0.4052, 0.438, 0.911], ["O", 0.8819, 0.5485, 0.8163], ["Sc", 0.3296, 0.0801, 0.4841], ["Sc", 0.0882, 0.2053, 0.242], ["O", 0.4337, 0.9549, 0.8626], ["O", 0.3381, 0.2402, 0.383], ["O", 0.3826, 0.347, 0.6531], ["O", 0.745, 0.9666, 0.0173], ["O", 0.4195, 0.0024, 0.3456], ["O", 0.6378, 0.2072, 0.9793], ["O", 0.8867, 0.863, 0.2184], ["Ga", 0.2866, 0.393, 0.3937], ["Sc", 0.4031, 0.8396, 0.0117], ["O", 0.1525, 0.3135, 0.7994], ["O", 0.5984, 0.4421, 0.491], ["Sc", 0.92, 0.2848, 0.0444], ["O", 0.0338, 0.9549, 0.6404], ["Sc", 0.9803, 0.3538, 0.4764], ["O", 0.0221, 0.905, 0.0196], ["Sc", 0.4118, 0.8154, 0.725], ["Ga", 0.066, 0.0945, 0.5379], ["Sc", 0.7099, 0.5023, 0.7867], ["Ga", 0.6356, 0.979, 0.1513], ["O", 0.6075, 0.8229, 0.7249], ["O", 0.0101, 0.3867, 0.2767], ["O", 0.5542, 0.2636, 0.2515], ["O", 0.395, 0.722, 0.5693], ["Ga", 0.2205, 0.3148, 0.6467], ["O", 0.7444, 0.0374, 0.7363], ["O", 0.1124, 0.8135, 0.2991], ["Sc", 0.7225, 0.8304, 0.8895], ["Sc", 0.3873, 0.602, 0.2436], ["O", 0.6347, 0.8343, 0.2489]]}, "run_times": ["r²SCAN and HSE06 on the channel's crystal in our DFT code (8 atoms): 279 s on 16 vCPUs (AMD EPYC).", "melt and quench of the insulator on the channel with PET-MAD, 10 runs (250 atoms): 1,109 to 1,660 s each on 16 vCPUs (AMD EPYC).", "r²SCAN relaxation of the stack in our DFT code, 10 runs (250 atoms): 222 to 806 s each on 16 vCPUs (AMD EPYC, Intel Xeon).", "melt, quench and vibrations of the glass with PET-MAD, on its energy's gradient, 6 runs (110 atoms): 4,168 to 4,472 s each on 4 vCPUs (AMD EPYC).", "r²SCAN relaxation of the glass in our DFT code, 6 runs (110 atoms): 102 to 1,292 s each on 16 vCPUs (AMD EPYC, Intel Xeon).", "levels of the glass in our DFT code, once with HSE06 and twice with dielectric-dependent PBE0, 6 runs (110 atoms): 238 to 646 s each on 16 vCPUs (AMD EPYC, Intel Xeon)."]}